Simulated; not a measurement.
{"formula": "Ag2RuBr6", "space_group": "R-3", "property": "band gap", "method": {"name": "HSE06, without phonons or spin–orbit coupling", "program": "The DFT code, with its own PAW data", "known_error": "In our one test on a magnet of a 4d or 5d metal HSE06's gap was about 2 eV wider than the measured one, and in 44 magnetic insulators of 3d metals it missed by 0.7 eV on average."}, "notes": ["The remaining notes are on the crystal's structure and ground state.", "Without a U, r²SCAN+rVV10 can turn an insulating oxide or halide with moments into a metal.", "r²SCAN+rVV10 can give a metal moments that are too large, or that the real one lacks, and can choose the wrong order."], "caution": "The crystal's structure or ground state is in some doubt; see the notes after the results.", "values": {"band_gap_eV": 0.54, "gap_type": null, "least_direct_gap_eV": null}, "structure": {"cell": {"a": 6.835, "c": 17.336}, "sites": [["Ag", "6c", 0, 0, 0.322], ["Ru", "3a", 0, 0, 0], ["Br", "18f", 0.0174, 0.3055, 0.0832]], "relaxed_in": "r²SCAN+rVV10", "starting_structure": "a calculated one, made by putting other elements into a structure from the Materials Project or the Crystallography Open Database and relaxing it with the learned potential PET-OMat"}, "ground_state": {"method": "r²SCAN+rVV10", "program": "dft", "energy_above_hull_meV_per_atom": 0, "band_gap_eV": 0.0, "magnetic_order": "ferromagnetic"}, "notes_on_the_results": {"notes": ["By itself the majority spin has a gap of 2.21 eV, and the minority spin one of 0.54.", "The band edges were sought over the whole zone, but the least direct gap wasn't.", "HSE06's state is the lowest that the DFT code found in a search among other orbitals, spin states and valences, in the ground state's cell and magnetic order.", "It lies 25 meV per atom below the state that HSE06 reaches without a search, which has no gap.", "Its electrons have less symmetry than the structure, which wasn't relaxed in that state.", "A distortion would probably widen the gap.", "The search can miss a lower state, and doesn't try orders of the charges or orbitals that need a larger cell.", "The gap is from a k-mesh of 64 points, and changes by under 1% on one of 216.", "The structure was relaxed as a metal's, since r²SCAN+rVV10 leaves it no gap.", "The remaining notes are on the crystal's structure and ground state.", "The Ru ions lie on a symmetry axis and, by a rough count from the net moment, may have their d level partly filled. Uniform strains that split it led to no clearly lower state, but no run started from a Jahn–Teller distortion that alternates from ion to ion. So r²SCAN+rVV10 could have missed a gap that needs such a distortion, or an order of the orbitals or charges.", "The ground state leaves out spin–orbit coupling, which is strong on Ru, and can change or remove the moments, and with them the order and any gap."]}, "run_times": {"this_property": ["HSE06 single point (9 atoms, 4×4×4 k-mesh, spin-polarised): 22 s on 16 vCPUs (Intel Xeon).", "HSE06 search for a lower state of the electrons (9 atoms, 4×4×4 k-mesh, spin-polarised): 7.1 min on 16 vCPUs (Intel Xeon).", "HSE06 single point with a search for the band edges (9 atoms, 4×4×4 k-mesh, spin-polarised): 40 s on 16 vCPUs (Intel Xeon).", "HSE06 single point with a search for the band edges, on a denser k-mesh (9 atoms, 6×6×6 k-mesh, spin-polarised): 2.8 min on 16 vCPUs (Intel Xeon).", "Together these used 2.9 vCPU-hours."]}}